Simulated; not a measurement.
{"property": "core-level binding energies and their shifts (XPS)", "surface": "hydroxylated α-Al₂O₃(0001), with 15.3 bridging OH per nm²", "species": "InMe3 (trimethylindium), adsorbed whole. Its In is bonded to 1 O of the surface.", "structure_from": "r²SCAN+rVV10 in our DFT code relaxed it, after a search with a learned potential. It's the lowest structure found in which the adsorbate stays whole, and its reactions, which may lead lower, weren't searched for. In that functional it lies at -1.29 eV from the clean slab and the free adsorbate.", "series": ["Core levels after adsorption of compounds of In on hydroxylated α-Al₂O₃(0001), with 15.3 bridging OH per nm², changing the ligands", "Core levels after adsorption of the compounds MMe3 on hydroxylated α-Al₂O₃(0001), with 15.3 bridging OH per nm², changing the central atom M", "Core levels after adsorption of InMe3 on hydroxylated crystalline oxides, changing the oxide", "Core levels after adsorption of InMe3 on hydroxylated Al₂O₃, changing its form and face", "Core levels after adsorption of InMe3 on the metals, nitrides and oxides that meet in selective deposition, changing the surface", "Core levels after adsorption of InMe3 on α-Al₂O₃(0001), changing how the surface is ended"], "slab": "The slab was cut from the bulk crystal, with 4 Al–O₃–Al layers, of which the lowest is held. Each outer Al was replaced by three H. Its back is bare and relaxed. Here its cell has 49 Al, 84 O, 30 H, In and 3 C in all, on 1.37 nm², which makes 0.73 of the added species per nm².", "definition": "A binding energy is the energy that takes one electron out of that atom's core shell, with the other electrons relaxed and the nuclei held, as in the main line of an X-ray photoelectron spectrum (XPS). It counts from the clean face's vacuum level, with the substrate's own lines held where they are on the clean face, as spectra are aligned in practice. A measured spectrum counts from the sample's Fermi level, and so lies several eV lower, so it's the distances between the lines here, the substrate's included, that compare with one. A shift is this line less the other, so that a positive one is a higher binding energy. Its initial-state part is the change in the depth of the shell's Kohn–Sham level without a hole, and its final-state part is the rest, which is negative where the hole is better screened. Satellites, multiplets and vibrations are left out.", "method": "Plane-wave PAW DFT in VASP 6.6.1, in r²SCAN, HSE06 and PBEsol, all on that one structure, with a cutoff of 450 eV, real-space projectors, Gaussian smearing of 0.05 eV, the Γ point, and the Coulomb kernel cut off across the vacuum. The PAW files are Al_GW, O, H, In_d and C. Each energy is the difference of two self-consistent total energies, with and without the hole (ΔSCF). The hole is spherical and has no spin, and the rest of the core is frozen. The runs have no spin. The electron leaves the slab. Our own classical correction turns the thin slab, with a hole in every cell, into a thick solid with one hole. It treats the hole as a charge in a layered dielectric (after Komsa and Pasquarello, Phys. Rev. Lett. 110, 095505, 2013), whose permittivity is the slab's own answer to a field in r²SCAN. With a hole the bands' fillings are held, with few or no empty bands, so VASP's warnings of too few bands and of their order are expected. The energy is minimised until a step gains under 3 meV, or for at most 16 steps (twice, if those still gain over 30), in PBEsol from the ground state's orbitals, and then in each other functional from the last one's. That aims at the state which grows out of the ground state, though where the hole pulls an empty level down, electrons can drift into it. Charges are Bader's, from critic2, and count the hole's own. They're only a rough guide to a shift, since a hole makes its atom's basin swell, and the border between two atoms of one element moves easily. So a species' gain of Bader electrons overstates what the hole draws from the slab, most of all where its atom is bonded to the surface. A bond here is a distance within about 0.4 Å of the sum of two covalent radii.", "scale": "The calculation gives only differences, so each functional is made to match one measured line of each element, which no shift depends on: In 3d5/2 at 443.9 eV from the Fermi level in indium (as given by the X-Ray Data Booklet), with HSE06 made to match r²SCAN on InMe3 gas instead; C 1s at 290.84 eV in CH4 gas (as given by Wang and Chong, 2025); O 1s at 539.9 eV in H2O gas (as given by Ozaki et al., 2016); Al 2p3/2 at 72.7 eV from the Fermi level in aluminium (as given by Preobrajenski et al., 2021), with HSE06 made to match r²SCAN on AlCl3 gas instead. ", "known_errors": "Our lab check was on OH, water and small molecules on oxides, half of them on TiO₂. r²SCAN missed 14 measured shifts between two lines of one element in one sample by 0.30 eV on average, or 11% of their mean size (HSE06 by 0.31 eV and PBEsol by 0.29 eV), and by 1.1 at most, and had the right sign in 14 of the 14 of 0.2 eV or more. It missed 4 distances between lines of unlike elements by 0.34 eV on average, or 0.16% (HSE06 by 0.26 eV and PBEsol by 0.53 eV), and by 0.5 at most. That met our own marks. It had no case like this one, with such a species on this sort of substrate, so these values' errors may be larger. The scale of In and Al is set in a metallic crystal, and carries over to other materials less well. On such scales r²SCAN's binding energies of gases were off from measurements by -0.1 to +0.1 eV for Sn, -1.2 to -0.3 eV for Ti, -1.1 to -0.3 eV for Cr, +0.3 to +0.4 eV for Fe and +0.2 to +0.9 eV for Co (at most 0.3%), and no other element was tested. A distance between such a line and another element's has that error too, and shifts between like compounds should be surer. On the molecules by which we chose the PAW files, r²SCAN's shifts differed on average from those of all-electron PySCF, whose whole core relaxes, by 0.04 eV for In (2%; 3 molecules; 0.08 eV in the final-state part alone), 0.05 eV for C (1%; 10 molecules; 0.03 eV in the final-state part alone), 0.03 eV for O (2%; 8 molecules; 0.05 eV in the final-state part alone) and 0.15 eV for Al (6%; 6 molecules; 0.09 eV in the final-state part alone). In tests on a few insulators and semiconductors, a line moved by 0.03 eV on average and 0.16 at most with the holes twice as far apart, at the same coverage (21 holes, in PBEsol); by 0.03 eV on average and 0.10 at most with a thicker slab (9 holes, in PBEsol); by 0.01 eV on average and 0.08 at most with a finer k-mesh (15 holes, in PBEsol); by 0.03 eV on average and 0.13 at most with a cutoff of 600 eV and exact projectors (9 holes, in r²SCAN). Between our thin slabs of one compound, the distance of the substrate's own lines from each other varies by up to about 0.4 eV (0.7 in SrTiO₃). No shift of a surface species from a free molecule was checked against measurements, and such a one also has the error of the face's vacuum level. The lines are for this coverage, and include the field of the species in the other cells. In three PBEsol tests outside metals, a quarter of the coverage moved a line by 0.14 to 0.37 eV, or 14 to 27% of the species' change to the vacuum level. A line also depends on its structure: bonds 0.02 Å shorter moved one molecule's Hf 4f by 0.22 eV.", "substrate": {"about": "Its own lines are of a hole on one atom near the clean slab's middle, which is only 4 Å under its outermost atoms, moved by their initial-state shifts to the mean of that element's atoms there.", "binding_energy_eV": {"Al 2p3/2": {"r²SCAN": 77.52, "HSE06": 77.42, "PBEsol": 77.28}, "O 1s": {"r²SCAN": 534.24, "HSE06": 534.16, "PBEsol": 534.34}}, "standard_deviation_of_those_atoms'_levels_in_r²SCAN_eV": {"Al": 0.13, "O": 0.04}, "electronic_permittivity_in_the_slab's_middle_in_r²SCAN": 3.1, "change_of_the_vacuum_level_from_the_clean_face's_in_r²SCAN_eV": 0.49}, "lines": [{"line": "In 3d5/2", "atom": "In1", "which_is": "In in InMe3, bonded to 3 C, and to O of the surface", "atoms_like_it_with_itself": 1, "bond_lengths_ang": {"C": [2.19, 2.2, 2.2], "surface O": [2.33]}, "height_over_the_clean_face's_outermost_heavy_atom_ang": 2.4, "binding_energy_eV": {"r²SCAN": 448.46, "HSE06": 448.45, "PBEsol": 448.44}, "shifts": [{"from": "free InMe3's In bonded to 3 C", "eV": {"r²SCAN": -2.03, "HSE06": -2.04, "PBEsol": -2.06}, "initial-state_part_in_r²SCAN_eV": -1.03, "final-state_part_in_r²SCAN_eV": -1.0}], "in_r²SCAN": {"bader_charge_without_and_with_the_hole_e": [1.29, 1.65], "species'_gain_of_bader_electrons_with_the_hole": 0.13, "correction_for_the_hole's_images_already_included_eV": 2.54}}, {"line": "C 1s", "atom": "C2", "which_is": "C in InMe3, bonded to 3 H and In", "atoms_like_it_with_itself": 3, "bond_lengths_ang": {"H": [1.09, 1.09, 1.09], "In": [2.2]}, "height_over_the_clean_face's_outermost_heavy_atom_ang": 2.9, "binding_energy_eV": {"r²SCAN": 287.93, "HSE06": 287.95, "PBEsol": 288.04}, "shifts": [{"from": "free InMe3's C bonded to 3 H and In", "eV": {"r²SCAN": -1.42, "HSE06": -1.44, "PBEsol": -1.44}, "initial-state_part_in_r²SCAN_eV": -0.55, "final-state_part_in_r²SCAN_eV": -0.87}], "in_r²SCAN": {"bader_charge_without_and_with_the_hole_e": [-0.41, -1.22], "species'_gain_of_bader_electrons_with_the_hole": 0.09, "range_of_the_like_atoms'_initial-state_shifts_from_this_one_eV": [-0.05, 0.06], "correction_for_the_hole's_images_already_included_eV": 2.58}}, {"line": "O 1s", "atom": "O3", "which_is": "surface O bonded to H and 2 Al, and to In of the species", "atoms_like_it_with_itself": 1, "bond_lengths_ang": {"H": [0.98], "Al": [1.87, 2.04], "species In": [2.33]}, "hydrogen_bonds": ["donated to O, 2.07 Å from the H", "donated to O, 2.04 Å from the H"], "height_over_the_clean_face's_outermost_heavy_atom_ang": 0.1, "binding_energy_eV": {"r²SCAN": 535.89, "HSE06": 535.83, "PBEsol": 535.86}, "shifts": [{"from": "the substrate's own line", "eV": {"r²SCAN": 1.65, "HSE06": 1.67, "PBEsol": 1.52}, "initial-state_part_in_r²SCAN_eV": 1.35, "final-state_part_in_r²SCAN_eV": 0.3}], "in_r²SCAN": {"bader_charge_without_and_with_the_hole_e": [-1.49, -0.92], "correction_for_the_hole's_images_already_included_eV": 2.29}}], "agreement_of_the_functionals": {"shifts_whose_sign_they_agree_on": 3, "shifts_whose_sign_they_disagree_on": 0, "their_mean_span": "0.07 eV, or 4% of the shifts' mean size"}, "clean_face's_top_atoms'_binding_energies_in_r²SCAN_eV": ["O bonded to H and 2 Al, 0.0 Å deep: 535.89", "O bonded to 4 Al, 2.2 Å deep: 534.48"], "structure": {"about": "In Å, with z along the outward normal. The atoms with lines are numbered, and the rest of the species and the slab's nearest atoms follow.", "cell_ang": [[12.576, 0.0, 0.0], [-6.288, 10.891, 0.0], [0.0, 0.0, 21.0]], "atoms": ["In1 0.00 0.00 0.00", "C2 -2.10 -0.40 0.51", "O3 0.09 0.17 -2.33", "C 1.37 -1.62 0.55", "H 1.28 -1.73 1.63", "H 2.43 -1.39 0.36", "H 1.15 -2.60 0.12", "H -2.10 -0.50 1.60", "H -2.47 -1.35 0.10", "H -2.81 0.39 0.27", "C 0.70 2.01 0.51", "H 0.71 2.10 1.60", "H 1.73 2.17 0.17", "H 0.07 2.82 0.14", "H 0.83 0.81 -2.41", "Al 0.45 -1.37 -3.32", "H -2.38 -0.09 -1.55", "H 2.16 -1.69 -1.56", "H 1.24 3.00 -1.55", "Al -1.37 0.71 -3.64", "H -0.27 -2.78 -1.58", "H -1.36 2.01 -1.53", "O -1.60 2.19 -2.44", "O -2.51 -0.26 -2.49", "O -0.93 -0.88 -4.54", "H -2.81 -2.32 -2.38", "H 3.25 0.34 -1.57", "O 1.56 -0.40 -4.55", "O -0.67 -2.47 -2.39", "O 1.99 -1.84 -2.49", "O -0.17 1.85 -4.55", "O 1.08 2.83 -2.48", "O 2.89 0.63 -2.41", "H 1.69 -3.88 -2.38", "H -4.80 -1.19 -1.57", "O -3.56 -2.94 -2.39", "O 0.93 -4.49 -2.40", "Al -0.46 3.32 -3.30"]}, "run_times": ["the ground state of a slab in VASP, in PBEsol and then r²SCAN and then HSE06, with its answer to a field (167 atoms): 1,916 s on 16 vCPUs (AMD EPYC).", "a core hole of a slab in VASP, in PBEsol and then r²SCAN and then HSE06, 3 runs (167 atoms): 804 to 1,433 s each on 16 vCPUs (AMD EPYC, Intel Xeon)."]}